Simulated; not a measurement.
{"what": "The passage of one K atom through monolayer 1H-TaS₂ with O in place of one S of the upper face.", "series": ["Metals through monolayer 1H-TaS₂ with O in place of one S of the upper face (the metal changes)", "K through openings in monolayer 1H-TaS₂ (the opening changes)", "K through sheets with O in place of one chalcogen of the upper face (the sheet changes)"], "method": "Plane-wave PAW DFT in our DFT code, with a smooth cutoff about 540 eV, Gaussian smearing of 0.1 eV, a dipole correction and a search for lower electronic states at each minimum and top. Structures, and every value that names no other method, are from rev-vdW-DF2 on a shifted 2×2 k-mesh, at its own lattice constant. The values of r²SCAN+rVV10, RPBE are single points at those structures, and not their own minima or saddles. RPBE has no dispersion. In our tests r²SCAN+rVV10 made cells of this sheet magnetic with no guest, which is probably false and makes that method's values noisy. Each value under energies includes the change that rev-vdW-DF2 gave on a shifted 4×4 k-mesh. The periodic cell is neutral, with one guest, and the sheet free-standing, with no substrate, metal film or field. Energies are static, with no zero-point or thermal terms, and with collinear spin and no spin–orbit coupling.", "search": "The learned potential PET-MAD-S 1.6 proposed the structures: it dropped the atom on up to ten spots of each face (or of one, where they're alike) and put it at 16 random places in the sheet, all within 2.5 Å of the defect's middle, and relaxed 8 ways through, of which 1 had its minima relaxed in DFT. The minima and tops given here were then relaxed in rev-vdW-DF2, with every atom free and the cell fixed, the tops by a climbing elastic band. The atom was also dropped into the widest channel in rev-vdW-DF2 itself. The path is the lowest over all those hops, which may be joined through copies by symmetry. Hops that looked far lower than the highest weren't climbed. No path was tried on which the atom stays behind in place of one of the sheet's, so a lower route may exist.", "lab_check": "The barriers are unchecked, as we found no measured one for a metal's passage through a known opening. Against related measurements, mostly on supported sheets or bulk crystals, r²SCAN+rVV10 missed two of our marks. Taking a top under the free atom's energy plus 0.3 eV as passable, it gave 4 of 5 reported outcomes (3 of them inferred with DFT's help), but not the only one that was blocked, Au at bilayer silica. For K on graphene it gave a binding 46% (0.46 eV) stronger, and a height just over 7% lower, than those on graphite, against marks of 25% and 7%. It met our marks on 6 bond lengths in graphene's holes (1.2% off on average; 4 are EXAFS fits of N-doped carbon powders) and on adatoms' sites and magnetism (5 of 6 right, but not Co's site).", "known_errors": "The search can miss a lower path or minimum. A second one, with other random starts and twice the effort, moved 5 of 58 random cases' barriers by over 0.1 eV: one down by 0.4 eV (53%), and four up by 8 to 14%. Another learned potential led DFT to a barrier over 0.1 eV lower in 2 of 27 (by 4 to 5%), and to such a deeper minimum in 1 of 28 (by 7% of its binding). Cells about twice as large moved 10 barriers by 0.05 eV on average (1.5% of their mean, but 45% of the smallest), and their binding energies by up to 7%, though the cases that depend most on the k-mesh weren't among them. In 4 cases VASP, on the same structures, differed by up to 0.02 eV in the barrier (at most 8%) and up to 0.13 eV in the binding energy (29% of that one).", "definitions": "A minimum counts if the guest has pulled none of the sheet's atoms from its place and lies within 3.3 Å of the defect's axis, or else only where no other was found. A landing is the lowest such one that an atom dropped from that side relaxed into, which can lie within the sheet, or at which the proposed paths stopped at over 2.1 Å from the middle on that side, if the way from there has the same top. A barrier is the path's top over that landing, so it leaves out the energy to get away again afterwards. The binding energy is the free atom's and the empty sheet's, less that of the deepest minimum that counts, which needn't lie on the path. A height is over the sheet's middle plane, as that lies about the atom. The solid metal is bcc K.", "empty_sheet": {"cell": "Ta16O1S31", "unstrained_lattice_constant_A": 3.325, "faces_are_alike": false, "widest_straight_channel_radius_to_the_nuclei_A": 1.86, "cell_moment_muB": {"rev-vdW-DF2": 0.0, "r²SCAN+rVV10": 0.16, "RPBE": 0.0}, "work_function_of_the_upper_face_eV": 6.12, "about": "This is the lowest form that was found from starts near the plain cut. One whose atoms have hopped to other sites could be lower.", "largest_move_as_the_opening_relaxed_A": 0.2}, "free_atom_moment_muB": {"rev-vdW-DF2": 1.0, "r²SCAN+rVV10": 1.0, "RPBE": 1.0}, "energies": {"barrier_from_above_eV": {"rev-vdW-DF2": 7.86, "r²SCAN+rVV10": 8.26, "RPBE": 7.87}, "barrier_from_below_eV": {"rev-vdW-DF2": 7.64, "r²SCAN+rVV10": 8.05, "RPBE": 7.71}, "binding_energy_eV": {"rev-vdW-DF2": 3.66, "r²SCAN+rVV10": 3.84, "RPBE": 3.23}, "top_over_the_free_atom_eV": {"rev-vdW-DF2": 4.2, "r²SCAN+rVV10": 4.42, "RPBE": 4.64}, "deepest_minimum_over_the_solid_metal_eV": {"rev-vdW-DF2": -2.83}, "top_over_the_solid_metal_eV": {"rev-vdW-DF2": 5.03}, "deepest_minimum_over_an_adatom_on_the_perfect_sheet_eV": {"rev-vdW-DF2": -0.25, "r²SCAN+rVV10": -0.33, "RPBE": -0.24}, "top_over_an_adatom_on_the_perfect_sheet_eV": {"rev-vdW-DF2": 7.61, "r²SCAN+rVV10": 7.93, "RPBE": 7.63}}, "agreement": {"barrier_from_above": "The 3 functionals span 0.40 eV (5% of rev-vdW-DF2's value), and agree on the sign.", "binding_energy": "The 3 functionals span 0.61 eV (17% of rev-vdW-DF2's value), and agree on the sign.", "top_over_the_free_atom": "The 3 functionals span 0.44 eV (10% of rev-vdW-DF2's value), and agree on the sign."}, "rates": {"about": "log₁₀ of the passages a second of an atom at the upper landing, by Arrhenius's law with an assumed, and not calculated, attempt frequency of 10¹³ per second. It leaves out getting away on the far side, and the atom's leaving by easier ways.", "at_100_C": {"rev-vdW-DF2": -93.2, "r²SCAN+rVV10": -98.6, "RPBE": -93.3, "spread_in_decades": 5.4}, "at_400_C": {"rev-vdW-DF2": -45.8, "r²SCAN+rVV10": -48.8, "RPBE": -45.9, "spread_in_decades": 3.0}}, "landing_from_above": {"height_A": 3.52, "nearest_neighbours_A": {"O": [2.54], "S": [3.28], "Ta": [3.86, 3.88]}, "guest_hirshfeld_moment_muB": 0.0, "guest_bader_charge_e": 0.9, "largest_move_of_a_sheet_atom_A": 0.08, "cell_moment_muB": {"rev-vdW-DF2": 0.0, "r²SCAN+rVV10": 1.02, "RPBE": 0.0}, "work_function_of_the_upper_face_eV": 4.88}, "landing_from_below": {"height_A": -3.95, "nearest_neighbours_A": {"S": [3.04, 3.06, 3.1]}, "guest_hirshfeld_moment_muB": 0.0, "guest_bader_charge_e": 0.88, "largest_move_of_a_sheet_atom_A": 0.04, "cell_moment_muB": {"rev-vdW-DF2": 0.0, "r²SCAN+rVV10": 0.68, "RPBE": 0.0}, "work_function_of_the_upper_face_eV": 6.07}, "top_of_the_path": {"height_A": -0.23, "nearest_neighbours_A": {"O": [2.39], "Ta": [2.7, 2.98, 3.1, 3.6, 3.64], "S": [2.72, 2.72, 2.83, 2.85, 2.92]}, "guest_hirshfeld_moment_muB": 0.0, "guest_bader_charge_e": 0.66, "sheet_bonds_opened": ["O–Ta from 2.06 to 4.10 Å", "S–Ta from 2.51 to 4.25 Å", "S–Ta from 2.50 to 4.57 Å", "S–Ta from 2.48 to 4.46 Å"], "largest_move_of_a_sheet_atom_A": 2.13, "cell_moment_muB": {"rev-vdW-DF2": 0.0, "r²SCAN+rVV10": 0.5, "RPBE": 0.0}, "work_function_of_the_upper_face_eV": 5.6, "energy_of_bending_the_sheet_alone_eV": 4.94}, "path": {"about": "From above to below, in rev-vdW-DF2, without the finer mesh. Energies count from the landing from above, and the images' include the smearing's entropy.", "steps": [{"minimum_eV": 0.0, "height_A": 3.52, "nearest_neighbours_A": {"O": [2.54], "S": [3.28], "Ta": [3.86, 3.88]}}, {"hop": "climbed", "top_eV": 7.89, "images_height_A": [3.52, 3.52, 2.22, -0.23, -2.59, -3.97, -3.94, -4.06, -3.95], "images_eV": [0.0, 2.16, 5.69, 7.92, 6.23, 2.69, 0.76, 0.31, 0.23], "images_cell_moment_muB": [0, 0, 0, 0, 0, 0, 0, 0, 0]}, {"minimum_eV": 0.22, "height_A": -3.95, "nearest_neighbours_A": {"S": [3.04, 3.06, 3.1]}}], "crosses_this_far_from_the_axis_A": 1.7}, "structures": {"about": "Cartesian positions in Å, from rev-vdW-DF2, of the guest and of 24 of the sheet's atoms about its way.", "cell": [[13.302, 0.0, 0.0], [-6.651, 11.52, 0.0], [0.0, 0.0, 17.0]], "empty": ["Ta -1.56 0.92 -0.04", "O 0.02 -0.03 0.97", "S 0.00 0.00 -1.77", "S -1.64 2.83 1.54", "S -1.69 2.88 -1.56", "Ta 1.69 -4.79 0.03", "Ta -0.03 -1.82 -0.04", "S 1.62 -2.82 1.55", "S 1.64 -2.88 -1.55", "Ta 1.55 0.95 -0.03", "S 3.25 0.01 1.54", "S 3.32 0.02 -1.54", "Ta 0.03 3.80 -0.02", "S 1.65 2.83 1.56", "S 1.69 2.87 -1.58", "Ta 3.33 -1.94 -0.01", "S 4.98 -2.88 1.57", "Ta 5.00 0.95 0.03", "S -3.26 0.00 1.53", "S -3.33 0.02 -1.54", "Ta -1.70 -4.79 0.02", "Ta -3.29 -1.94 -0.02", "S -1.62 -2.84 1.56", "S -1.64 -2.90 -1.58"], "landing_from_above": ["K 0.56 -0.34 3.42", "Ta -1.57 0.90 -0.07", "O 0.02 -0.01 0.97", "S 0.00 0.00 -1.80", "S -1.63 2.81 1.53", "S -1.69 2.88 -1.55", "Ta 1.69 -4.81 0.03", "Ta -0.02 -1.82 -0.10", "S 1.61 -2.81 1.53", "S 1.65 -2.90 -1.56", "Ta 1.57 0.93 -0.10", "S 3.23 0.00 1.54", "S 3.34 0.02 -1.57", "Ta 0.02 3.83 -0.02", "S 1.63 2.79 1.55", "S 1.69 2.89 -1.58", "Ta 3.34 -1.92 -0.03", "S 4.98 -2.88 1.57", "Ta 5.00 0.93 0.03", "S -3.25 0.01 1.54", "S -3.34 0.02 -1.56", "Ta -1.69 -4.79 0.04", "Ta -3.29 -1.92 -0.02", "S -1.61 -2.81 1.55", "S -1.65 -2.91 -1.58"], "landing_from_below": ["K -1.91 -1.05 -3.98", "Ta -1.54 0.94 -0.02", "O 0.02 -0.03 0.95", "S 0.01 0.00 -1.78", "S -1.65 2.84 1.55", "S -1.69 2.87 -1.57", "Ta 1.70 -4.79 0.03", "Ta 0.00 -1.82 -0.04", "S 1.62 -2.82 1.55", "S 1.64 -2.89 -1.57", "Ta 1.57 0.96 -0.04", "S 3.26 0.01 1.52", "S 3.33 0.02 -1.54", "Ta 0.01 3.79 -0.03", "S 1.65 2.83 1.55", "S 1.69 2.88 -1.59", "Ta 3.32 -1.94 -0.01", "S 4.98 -2.87 1.56", "Ta 5.02 0.97 0.03", "S -3.26 0.01 1.52", "S -3.34 0.03 -1.51", "Ta -1.71 -4.81 0.04", "Ta -3.32 -1.96 0.01", "S -1.61 -2.84 1.55", "S -1.64 -2.91 -1.56"], "top_of_the_path": ["K 1.06 -1.35 -0.24", "Ta -1.68 0.99 -0.26", "O 0.11 0.65 0.67", "S -0.50 -0.13 -2.38", "S -1.67 2.79 1.50", "S -1.56 2.97 -1.60", "Ta 1.66 -4.94 -0.21", "Ta -0.75 -2.37 -1.97", "S 2.01 -3.11 1.60", "S 1.34 -3.33 -2.24", "Ta 1.87 1.30 0.84", "S 3.52 0.26 2.40", "S 3.36 0.02 -0.70", "Ta 0.01 3.93 0.16", "S 1.73 3.28 2.03", "S 1.70 2.69 -1.13", "Ta 3.81 -1.78 1.13", "S 5.48 -3.01 2.14", "Ta 5.19 1.07 0.49", "S -3.10 -0.13 1.31", "S -3.48 0.09 -1.78", "Ta -1.78 -5.01 -0.42", "Ta -3.57 -1.93 -0.45", "S -1.37 -2.70 0.37", "S -2.60 -3.43 -2.62"]}, "run_times": ["relaxation with rev-vdW-DF2 in our DFT code (3 atoms): 9 s on 8 vCPUs (AMD EPYC).", "starting structures, relaxed by the learned potential PET-MAD-S 1.6 (48 atoms): 43 s on 4 vCPUs (AMD EPYC).", "rev-vdW-DF2 relaxations in our DFT code, with searches for lower electronic states, 14 runs (48 to 49 atoms): 152 to 428 s each on 16 vCPUs (AMD EPYC, Intel Xeon).", "a search for resting places and paths, by the learned potential PET-MAD-S 1.6 (49 atoms): 854 s on 8 vCPUs (AMD EPYC).", "rev-vdW-DF2 climbing elastic band in our DFT code, with a search for lower electronic states at its top (49 atoms): 513 s on 16 vCPUs (AMD EPYC).", "single points in our DFT code, with searches for lower electronic states, by rev-vdW-DF2, r²SCAN+rVV10, RPBE, 5 runs (1 to 49 atoms): 49 to 3,899 s each on 16 vCPUs (AMD EPYC, Intel Xeon).", "single points in our DFT code, with searches for lower electronic states, by rev-vdW-DF2 (48 atoms): 233 s on 16 vCPUs (Intel Xeon).", "rev-vdW-DF2 relaxation of the solid metal in our DFT code (1 atoms): 12 s on 8 vCPUs (AMD EPYC)."]}